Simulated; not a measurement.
{"formula": "Zr5GeBi3", "space_group": "P6_3/mcm", "property": "electric field gradients and quadrupole couplings", "method": {"name": "r²SCAN", "program": "dft", "known_error": "In our tests on 74 crystals, 83 quadrupole couplings of various elements lay typically 10% from the measured ones, and within 25% four times in five, though small ones can be far off."}, "notes": ["The gradients are for atoms at rest. Vzz is the tensor's principal value of largest size. A coupling is the size of eQVzz/h, for the isotope's tabulated quadrupole moment Q (Stone, IAEA, INDC(NDS)-0833, 2021, and for Bi arXiv:2503.19488). A site's number counts its element's sites in the structure's order. The gradients are calculated with harder PAW data than usual, which can change the gradients at elements other than Bi by about a tenth.", "Spin–orbit coupling is left out, which can move the gradients at and beside Bi. In our tests it moved some heavy elements' by next to nothing, and Bi's in Bi₂Se₃ by over half."], "caution": "Some of these results are doubtful; see the notes after them.", "values": {"sites": {"Zr1": {"Vzz_1e21_V_per_m2": -2.78, "asymmetry": 0.0, "isotope": "91Zr", "quadrupole_coupling_size_MHz": 11.8, "highest_NQR_line_MHz": 3.55}, "Zr2": {"Vzz_1e21_V_per_m2": -3.49, "asymmetry": 0.38, "isotope": "91Zr", "quadrupole_coupling_size_MHz": 14.8, "highest_NQR_line_MHz": 4.34}, "Ge": {"Vzz_1e21_V_per_m2": 10.4, "asymmetry": 0.0, "isotope": "73Ge", "quadrupole_coupling_size_MHz": 49.2, "highest_NQR_line_MHz": 8.2}, "Bi": {"Vzz_1e21_V_per_m2": 16.1, "asymmetry": 0.89, "Vzz_axis": "along c", "isotope": "209Bi", "quadrupole_coupling_size_MHz": 164, "highest_NQR_line_MHz": 25.5}}}, "structure": {"cell": {"a": 8.829, "c": 5.959}, "sites": [["Zr", "4d", "1/3", "2/3", 0], ["Zr", "6g", 0.2601, 0, 0.25], ["Ge", "2b", 0, 0, 0], ["Bi", "6g", 0.6061, 0, 0.25]], "relaxed_in": "r²SCAN", "starting_structure": "a guess, made by putting other elements into another crystal's structure, and relaxing or resizing it with learned potentials"}, "ground_state": {"method": "r²SCAN", "program": "dft", "energy_above_hull_meV_per_atom": 0, "magnetic_order": "none"}, "notes_on_the_results": {"notes": ["By Löwdin's projections, Bi's p orbital along the axis of Vzz holds 1.17 electrons, and the two across it 1.21 each on average. These counts move charge from anions to cations, so they compare only between sites with like neighbours, and to about 0.03 electron. In our tests an imbalance of under 0.2 electron followed the gradient poorly.", "At Zr1, Zr2 and Ge, a coarser mesh of k-points may change the gradient by up to a quarter, or by 0.04 × 10²¹ V/m² where it is small.", "Where the asymmetry is near 1, Vzz's sign and axis say little."]}, "run_times": {"this_property": ["r²SCAN single point with electric field gradients, 2 runs (18 atoms, 800 eV cutoff): 27 s (704 k-points) and 31 s (324 k-points) on 16 vCPUs (AMD EPYC).", "r²SCAN single point (18 atoms, 324 k-points): 17 s on 16 vCPUs (AMD EPYC).", "Together these used 20 vCPU-minutes."]}}